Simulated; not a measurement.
{"formula": "Rb2ThMo3O12", "space_group": "C2/c", "property": "spin–orbit splittings at the band edges", "method": {"name": "r²SCAN with spin–orbit coupling", "program": "dft", "known_error": "In our tests on 11 semiconductors with no atom heavier than tellurium, r²SCAN's split-off energies were typically 5% under the measured ones (in Carrier and Wei, arXiv:cond-mat/0403409), while its gaps are usually too narrow, and its spin splittings have had only one test against measurement (Sakano et al., arXiv:1205.3005)."}, "notes": ["The bands, and so the gap, were made self-consistent with spin–orbit coupling, with no atom moved.", "The crystal has an inversion, which with time reversal keeps every level twofold, so no band's spins are split.", "Coordinates of k are in the reciprocal axes of the conventional cell.", "The remaining notes are on the crystal's structure and ground state.", "In a wide-gap oxide of Ti, V, Nb, Ta, Mo or W, the gap in r²SCAN is typically 0 to 15% below the measured edge of absorption, by our tests."], "structure": {"cell": {"a": 18.274, "b": 12.514, "c": 5.38, "beta": 104.75}, "sites": [["Rb", "8f", 0.1676, 0.122, 0.4299], ["Th", "4e", 0, 0.3754, 0.25], ["Mo", "4e", 0, 0.8476, 0.25], ["Mo", "8f", 0.1518, 0.3958, 0.8938], ["O", "8f", 0.0392, 0.2338, 0.5345], ["O", "8f", 0.0713, 0.4603, 0.6476], ["O", "8f", 0.0723, 0.072, 0.9211], ["O", "8f", 0.1056, 0.3203, 0.0951], ["O", "8f", 0.2017, 0.3071, 0.7581], ["O", "8f", 0.2148, 0.4777, 0.1068]], "relaxed_in": "r²SCAN", "starting_structure": "a measured one from the Crystallography Open Database"}, "values": {"r²SCAN_gap_without_the_coupling_eV": 4.0, "r²SCAN_gap_with_the_coupling_eV": 3.99, "valence_top_at": "zone-boundary point k = (0.5, 0.5, 0)", "conduction_bottom_at": "Γ", "valence_spin_splitting_meV": 0, "valence_spin_splitting_coefficient_α_eV_Å": 0, "conduction_spin_splitting_meV": 0, "conduction_spin_splitting_coefficient_α_eV_Å": 0}, "ground_state": {"method": "r²SCAN", "program": "dft", "energy_above_hull_meV_per_atom": 0, "magnetic_order": "none"}, "notes_on_the_results": {"notes": ["Without the coupling, neither edge is a threefold level that lies clear of the other bands, so no split-off energy is given."]}, "run_times": {"this_property": ["r²SCAN+SOC single point with band energies (36 atoms, 16 k-points, with a search for the band edges over many further k-points): 37 s on 16 vCPUs (AMD EPYC)."]}}